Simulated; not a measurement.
{"formula": "Ga5O7(OH)", "space_group": "P6_3mc", "property": "electronic permittivity and Born charges", "method": {"name": "HSE06 perturbation theory, with the ions held, on the structure from r²SCAN", "program": "dft", "known_error": "In our tests of HSE06 on 19 crystals without moments, the electronic permittivity was typically 2% from the measured one, and at worst 35% too low, but no tested crystal was molecular or hydrogen-bonded."}, "notes": ["The indices and the reflectance, at normal incidence, hold well below the gap and above the vibrations, and the polarisability is by Clausius and Mossotti's relation. A single permittivity is a mean over directions, and the single index and the reflectance follow from the mean electronic permittivity. The principal indices are listed lowest first, and the birefringence is their spread.", "Tensors have x along a and y in the plane of a and b, and a Born tensor is that of the atom at its site's listed position, with a row for each direction of the field. An element's sites are numbered in the structure's order.", "The structure's stability wasn't tested in HSE06.", "The remaining notes are on the crystal's structure and ground state.", "The gap in r²SCAN is typically 20 to 30% too narrow, by our tests."], "values": {"electronic_permittivity": 3.62, "refractive_index": 1.9, "principal_refractive_indices": [1.872, 1.92, 1.92], "birefringence": 0.048, "reflectance_below_the_gap": 0.097, "electronic_polarisability_Å3_per_formula_unit": 14.8, "electronic_permittivity_tensor": [[3.69, 0, 0], [0, 3.69, 0], [0, 0, 3.5]], "born_charges_e": [{"site": "Ga1", "mean": 3.09, "tensor": [[3.06, 0, 0], [0, 3.06, 0], [0, 0, 3.17]]}, {"site": "Ga2", "mean": 3.4, "tensor": [[3.3, 0, 0], [0, 3.3, 0], [0, 0, 3.6]]}, {"site": "Ga3", "mean": 3.16, "tensor": [[3.33, 0.02, -0.06], [0.02, 3.35, 0.03], [-0.18, 0.1, 2.81]]}, {"site": "O1", "mean": -1.76, "tensor": [[-1.67, 0, 0], [0, -1.67, 0], [0, 0, -1.93]]}, {"site": "O2", "mean": -2.21, "tensor": [[-2.04, 0, 0], [0, -2.04, 0], [0, 0, -2.56]]}, {"site": "O3", "mean": -2.07, "tensor": [[-2.21, 0.06, -0.37], [0.06, -2.14, 0.21], [-0.33, 0.19, -1.85]]}, {"site": "O4", "mean": -2.15, "tensor": [[-2.36, 0.27, 0.07], [0.27, -2.05, -0.04], [0.1, -0.06, -2.05]]}, {"site": "H", "mean": 0.64, "tensor": [[0.47, 0, 0], [0, 0.47, 0], [0, 0, 0.99]]}]}, "structure": {"cell": {"a": 5.824, "c": 9.063}, "sites": [["Ga", "2b", "1/3", "2/3", 0], ["Ga", "2b", "1/3", "2/3", 0.3829], ["Ga", "6c", 0.1661, 0.8339, 0.6795], ["O", "2a", 0, 0, 0.0579], ["O", "2b", "1/3", "2/3", 0.7912], ["O", "6c", 0.165, 0.835, 0.2826], ["O", "6c", 0.4849, 0.5151, 0.5433], ["H", "2a", 0, 0, 0.4502]], "relaxed_in": "r²SCAN", "starting_structure": "a calculated one from the Materials Cloud three-dimensional crystals database, as copied in the data set Massive Atomic Diversity"}, "ground_state": {"method": "r²SCAN", "program": "dft", "energy_above_hull_meV_per_atom": 10, "magnetic_order": "none"}, "run_times": {"this_property": ["HSE06 single point (28 atoms, 18 k-points): 16 s on 16 vCPUs (AMD EPYC).", "HSE06 DFPT permittivity and Born charges with their ground state (28 atoms, 18 k-points, further k-points of its own for the field's response): 1.9 min on 16 vCPUs (AMD EPYC).", "Together these used 34 vCPU-minutes."]}}